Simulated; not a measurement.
{"property": "formation energy and charge levels of a defect in a 2D semiconductor or insulator", "host": "monolayer WS₂ (2H) under 4% biaxial tension", "formula": "WS2", "defect": "the atoms of NH on a site of S", "symbol": "NH_S", "series": ["Groups on a site of S, in monolayer WS₂ under 4% biaxial tension, with what is put in changing", "NH_S in monolayer WS₂, with the biaxial strain changing"], "method": "Plane-wave PAW DFT in our DFT code, on a free-standing monolayer that repeats only in its plane, with no symmetry and no vibrations. r²SCAN+rVV10 made 58 rough relaxations in a cell of 48 sites at one k-point, from different sites, remade bonds, random moves and net spins, and from the lowest neutral shapes among 120 relaxations in a learned potential. The search had no starts from the learned potential PET-MAD. In 3,051 other cases its starts gave a neutral form over 0.1 eV (4% of a typical gap) below the other first starts' in 1.0%, and such a form of another defect in 2.4%. That test covered only neutral states. r²SCAN+rVV10 relaxed the lowest few at each charge in the main cell of 108 sites at Γ, and HSE06, which has no dispersion here, relaxed the lowest few of those, and each charge's shape at the next. r²SCAN+rVV10 also tried HSE06's lowest. rev-vdW-DF2 relaxed only r²SCAN+rVV10's lowest, or failing that HSE06's. Each of these three functionals has its own lattice, which is strained and held. Forces were brought under 0.025 eV/Å. The charges from −2 to +2 were tried. The screened hybrid is a single point on HSE06's structure. It is r²SCAN with a share of exact exchange that follows the sheet's calculated screening, from 6% at short range to 100% at long range. Spin–orbit coupling is only in the values that name it, which are single points with any moment along the normal. Each listed charge's lowest state in the main cell was tested by our DFT code's search for lower electronic states. A charged cell is corrected to a lone defect by our own form of the dielectric-slab correction (after Komsa and others, Phys. Rev. X 4, 031044), with r²SCAN+rVV10's static polarisabilities and the far atoms' potentials.", "lab_check_and_known_error": "This kind missed its lab check for levels, sites and ionisation energies, and passed it for the type of doping. The levels were measured by tunnelling in Mo and W dichalcogenides on substrates, while these sheets are free, and are themselves uncertain by 0.1 to 0.35 eV. With spin–orbit shifts added, HSE06's one-electron levels missed 21 measured depths by 0.30 eV on average (14% of the gap, against a mark of 10%), mostly by being shallower, and ordered 87% of clearly different pairs rightly. Its charge transition levels missed 12 by 0.29 eV (15%), the screened hybrid's by 0.27 (14%), and both ordered only 55% rightly. HSE06 had the measured type of doping in 24 of 26 cases, and the site, shape or spin in 10 of 14, some of them measured on thicker crystals, and two hosts' ionisation energies missed by 3% on average. Before doubtful measurements were set aside those were 25 of 29, 10 of 15 and, for three hosts, 6%. No formation energy was checked against a measurement. In r²SCAN+rVV10, and mostly in Mo and W dichalcogenides, a cell about twice as large moved formation energies and levels by 0.02 eV on average (under 1% of the mean energy or gap), though a shallow carrier's can move by 0.2. In that functional VASP repeated 49 formation energies to 0.02 eV on average (0.7% of their mean size), and 99 levels to under 0.01 eV (0.3% of the gap). In 59 cases from across this kind, a search with three times the starts found an HSE06 state that was over 0.1 eV lower (4% of a typical gap) at 10 of 195 charges, by up to 0.85 eV, though at none in a Mo or W dichalcogenide.", "definitions": "A defect counts as named while its guests stay near their sites and no other atom leaves its own by most of a bond. Other defects of the same atoms, such as swaps, weren't searched in full. Charge transition levels are thermodynamic, between the lowest shapes and spins found at each charge, and include the weakly screened energy of charging a sheet in vacuum. Of the band gaps, only the screened hybrid's and G₀W₀'s have that energy too, so a level just beyond another method's edge (a negative depth) can be inside a free sheet's gap. The screened hybrid's depths can be a few tenths of an eV too large, as its gap is mostly wider than G₀W₀'s and lacks spin–orbit coupling. A substrate or a dielectric would narrow the gap, and make donors and acceptors shallower. A carrier spreads over the cell if its mean weight on the outer half of the atoms is over 60% of that on all. A charge that is only such a carrier isn't counted, and a method that doesn't hold a charge has no value for its levels. A defect that is positive at mid-gap acts as a donor, and one that is negative as an acceptor, while a neutral one may still be a deep trap. There two charges are given where a level lies within 0.1 eV, and a neutral defect's spread carrier counts as given up. The screening length is 2π times the in-plane polarisability. One-electron levels are Kohn–Sham eigenvalues above that method's valence band, aligned by the far atoms with no charge correction. They're among the ten bands on either side of the last filled one, less those that spread over the cell. Without spin or spin–orbit coupling each holds two electrons. HSE06's solid reservoirs have r²SCAN+rVV10's cells, which are scaled to its own minimum unless they hold layers, chains or molecules. In a limit that is rich in one of the host's elements, the monolayer sets the other's, and no further compound is considered. A method in which the monolayer is unstable against its elements has no such limits. Heights count from the bent sheet, and nearest atoms are in Å from the defect's middle, with z along the normal. Moments are Hirshfeld's. A small v is a vacancy.", "notes": ["At the charge +2, r²SCAN+rVV10 didn't hold a further hole at the defect.", "At the charge +1, r²SCAN+rVV10 didn't hold a further hole at the defect.", "At the charge -1, r²SCAN+rVV10 didn't hold a further electron at the defect.", "At the charge -2, r²SCAN+rVV10 didn't hold a further electron at the defect."], "host_values": {"lattice_constants_Å": {"HSE06": [3.285], "r²SCAN+rVV10": [3.297], "rev-vdW-DF2": [3.3]}, "bonds_in_HSE06_Å": {"W–S": [2.43]}, "band_gap_eV": {"HSE06": 1.38, "screened hybrid": 1.91, "r²SCAN+rVV10": 1.02, "rev-vdW-DF2": 1.01, "r²SCAN+rVV10 with spin–orbit coupling": 0.99}, "valence_band_from_the_vacuum_eV": {"HSE06": -5.89, "screened hybrid": -6.17, "r²SCAN+rVV10": -5.69, "rev-vdW-DF2": -5.74, "r²SCAN+rVV10 with spin–orbit coupling": -5.67}, "static_screening_length_in_r²SCAN+rVV10_Å": 41.2, "formation_energy_eV_per_formula_unit": {"HSE06": -2.58, "r²SCAN+rVV10": -2.39, "rev-vdW-DF2": -2.34}}, "formation_energy_when_neutral_eV": {"from N₂ gas, H₂ gas and α-S": {"HSE06": 0.51, "r²SCAN+rVV10": 0.31, "rev-vdW-DF2": 0.34}, "on the two limits": "They are lower bounds, since a guest's own compounds with the host's elements may form first, which can raise them by several eV.", "W-rich, with N from N₂ gas and H from H₂ gas": {"HSE06": -0.78, "r²SCAN+rVV10": -0.88, "rev-vdW-DF2": -0.83}, "S-rich, with N from N₂ gas and H from H₂ gas": {"HSE06": 0.51, "r²SCAN+rVV10": 0.31, "rev-vdW-DF2": 0.34}}, "charge_with_the_Fermi_level_at_mid_gap": {"HSE06": "0", "screened hybrid": "0", "r²SCAN+rVV10": "0", "rev-vdW-DF2": "0"}, "charges_stable_within_the_gap": {"HSE06": [0], "screened hybrid": [0]}, "charge_transition_levels": [], "agreement_of_the_methods": "HSE06, r²SCAN+rVV10 and rev-vdW-DF2 agree on the sign of the formation energy from the elements, and span 0.20 eV, or 39% of the largest. HSE06, screened hybrid, r²SCAN+rVV10 and rev-vdW-DF2 agree on its charge at mid-gap.", "states": [{"charge": 0, "method": "HSE06", "net_spin_μB": 0, "structure": "One N lies 0.48 Å inwards from a site of S, with 1 H at 1.01 Å and 3 W at 2.12 Å. One H lies 0.54 Å outwards from a site of S, with 1 N at 1.01 Å.", "Bader_charges_e": ["N -1.36", "H +0.41"], "one_electron_levels_in_the_gap_eV": {"HSE06": [], "r²SCAN+rVV10 with spin–orbit coupling": []}, "nearest_atoms": ["N 0.00 0.00 1.00", "H 0.00 0.00 2.01", "W 0.00 -1.83 -0.07", "W 1.59 0.92 -0.07", "W -1.58 0.92 -0.07", "S 0.00 0.00 -1.66", "S 1.61 -2.79 1.48", "S 1.61 2.79 1.48", "S -3.22 0.00 1.48", "S -1.61 -2.79 1.48", "S -1.61 2.79 1.48", "S 3.23 0.00 1.48"]}], "lowest_neutral_shapes_of_the_search": [{"method": "r²SCAN+rVV10, roughly, in the small cell", "above_the_lowest_eV": 0.0, "net_spin_μB": 0, "structure": "One N lies 0.47 Å inwards from a site of S, with 1 H at 1.02 Å and 3 W at 2.13 Å. One H lies 0.55 Å outwards from a site of S, with 1 N at 1.02 Å."}, {"method": "r²SCAN+rVV10, roughly, in the small cell", "above_the_lowest_eV": 2.26, "net_spin_μB": 0, "structure": "One N lies 0.52 Å inwards from a site of S, with 3 W at 2.05 Å. One H lies 0.14 Å from the sheet's middle plane, in a hollow, with 3 W at 1.87 (×2) and 1.90 Å."}, {"method": "r²SCAN+rVV10, roughly, in the small cell", "above_the_lowest_eV": 2.29, "net_spin_μB": 0, "structure": "One N lies 0.51 Å inwards from a site of S, with 3 W at 2.01, 2.04 and 2.06 Å. One H lies 1.25 Å beyond the sheet's outer plane of atoms, in line with a site of S along the normal, with 1 S at 1.36 Å."}], "run_times": ["r²SCAN+rVV10 single point in our DFT code (48 atoms): 14 s on 4 vCPUs (AMD EPYC).", "r²SCAN+rVV10 rough relaxations of the search, up to eight in turn, in our DFT code, 13 runs (49 atoms): 37 to 832 s each on 4 vCPUs (AMD EPYC 9755).", "relaxations with a learned potential, and not DFT (49 atoms): 3 s on one shared H100.", "r²SCAN+rVV10 single point in our DFT code, 3 runs (108 to 109 atoms): 60 to 80 s each on 16 vCPUs (AMD EPYC 9755, Intel Xeon, Intel Xeon 6975P-C).", "r²SCAN+rVV10 relaxation in our DFT code, 6 runs (109 atoms): 87 to 398 s each on 16 vCPUs (AMD EPYC 9755).", "HSE06 single point in our DFT code (108 atoms): 418 s on 16 vCPUs (AMD EPYC 9755).", "HSE06 relaxation in our DFT code (109 atoms): 13 s on one H100.", "HSE06 search for a lower electronic state in our DFT code (109 atoms): 51 s on one H100.", "r²SCAN+rVV10 search for a lower electronic state in our DFT code (109 atoms): 629 s on 16 vCPUs (AMD EPYC 9755).", "screened hybrid single point in our DFT code (108 atoms): 24 s on one H100.", "screened hybrid single point with a search for a lower electronic state in our DFT code (109 atoms): 41 s on one H100.", "rev-vdW-DF2 single point in our DFT code (108 atoms): 26 s on 16 vCPUs (AMD EPYC).", "rev-vdW-DF2 relaxation with a search for a lower electronic state in our DFT code (109 atoms): 100 s on 16 vCPUs (AMD EPYC 9755).", "r²SCAN+rVV10 spin–orbit single point in our DFT code (108 atoms): 14 s on one H100.", "r²SCAN+rVV10 spin–orbit single point with a search for a lower electronic state in our DFT code (109 atoms): 19 s on one H100."]}